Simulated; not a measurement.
{"material": "Hf₃Rh₅ on 6H-SiC(0001)", "family": "contacts to silicon carbide", "design": {"semiconductor": "6H-SiC", "face": "(0001)", "contact": "Hf3Rh5"}, "name": "Hf₃Rh₅ on 6H-SiC(0001)", "semiconductor": "6H-SiC", "semiconductor_face": "(0001)", "contact": "Hf3Rh5", "contact_structure": "relaxed from COD 1523697", "contact_space_group": "Pbam", "spin": "none, so any magnetic order is left out", "terminating_element": null, "segregated_element": null, "method": "Periodic cells of alternating semiconductor and contact, each with two interfaces and its own orientation of the contact, which takes the strain. The learned potential PET-MAD chose each cell's endings and arrangement. Our DFT code then relaxed all but the semiconductor's middle in r²SCAN (PAW, 480 eV). A barrier joins r²SCAN's Fermi level to the bulk's HSE06 band edges through the electrostatic potential in that middle, with spin–orbit coupling in the valence edge. It is the named face's, and the interface energy is the mean of that face's and the opposite one's. The interface energy is against the bulk semiconductor and the strained contact, whose strain energy is the learned potential's, at the chemical potentials given, which are in the middle of any range that is left free, and against the pure element for any added atoms. That with no reservoir has each cell at the potentials that favour it least, of those that the two crystals allow. A relaxation has settled once its forces are under 0.12 eV/Å and the next step promises under 0.03 eV, or once they are under 0.35 eV/Å and two steps have gained under 0.03 eV.", "check_against_measurements": {"summary": "This method failed its comparison with measurements on such contacts. Against 8 published barriers of cleanly laid or reacted contacts on bare 6H-SiC, it was 0.39 eV off (root mean square), and 0.18 eV too high on average. Seven more, on oxygen-covered 3C-SiC, were 0.71 eV too low. Over all 15, the difference between two contacts was 0.51 eV off, which is worse than the 0.41 eV of predicting none, and had the right sign in only 12 of 23 pairs that differ by 0.2 eV or more. Most compounds, and interface energies, are unchecked. The calculated gaps are 0.11 to 0.14 eV under the measured ones in Hara's thesis (Kyoto University). So these values are this method's, and aren't known to be a real contact's.", "properties": {}}, "notes": ["with one cell, the barrier is that of the arrangement found, and another search could give a different one", "on this polar face the barrier is rough, as the potential's slope in the semiconductor's middle is followed in a straight line to the face", "every interface is clean and at 0 K; the search lets the outer 3 to 4 Å of each crystal mix, which for a reactive metal can take up most or all of the contact, as that may be only 11 Å thick", "the search is short and can miss the lowest arrangement, and the barriers have no image lowering or band bending", "the k-mesh is shifted to leave out the zone's centre, so states at a band's very edge aren't sampled; a negative barrier means that the Fermi level lies in the band, and its size is rough", "VASP supplied the band edges' small steps from the k-mesh to the true extrema, and the spin–orbit shift", "the search could add or remove outer atoms, so the element that meets the contact needn't be the one that usually ends this face"], "electron_barrier_eV": 1.04, "hole_barrier_eV": 1.87, "hse06_band_gap_eV": 2.91, "interface_energy_J_per_m2": 1.56, "interface_energy_with_no_reservoir_J_per_m2": 2.36, "values_are": "means over the cells", "cells_without_a_result": 0, "barrier_standard_error_eV": 0.27, "barrier_standard_error_is": "from the 0.27 eV by which such a contact's cells usually scatter", "chemical_potentials_against_the_elements_eV": {"Si": -0.36, "C": -0.36, "Hf": -1.26, "Rh": -0.76}, "cells": [{"contact_face": "(010)", "contact_strains_percent": [-3.8, -4.5], "area_angstrom2": 65.6, "formula": "C63Hf21Rh39Si73", "electron_barrier_eV": 1.04, "hole_barrier_eV": 1.87, "interface_energy_J_per_m2": 1.56, "rough_electron_barrier_at_the_opposite_face_eV": 0.97, "k_mesh": [6, 2, 1], "largest_force_eV_per_angstrom": 0.063, "relaxation_settled": true, "thickest_mixed_layer_angstrom": 0.2, "contact_atoms": 60, "contact_atoms_over_3.6_angstrom_from_the_semiconductors": 37, "structure_from_the_learned_potential": {"lattice_angstrom": [[0.0, 5.329, 0.0], [-12.307, 0.0, 0.0], [-3.841, 0.6, 36.621]], "species": ["Rh", "Hf", "Rh", "Rh", "Hf", "Hf", "Rh", "Hf", "Hf", "Rh", "Hf", "Rh", "Rh", "Rh", "Rh", "Rh", "Rh", "Rh", "Si", "Si", "Si", "Si", "Si", "Si", "Si", "Si", "C", "C", "C", "C", "C", "C", "C", "C", "Si", "Si", "Si", "Si", "Si", "Si", "Si", "Si", "C", "C", "C", "C", "C", "C", "C", "C", "Si", "Si", "Si", "Si", "Si", "Si", "Si", "Si", "C", "C", "C", "C", "C", "C", "C", "C", "Si", "Si", "Si", "Si", "Si", "Si", "Si", "Si", "C", "C", "C", "C", "C", "C", "C", "C", "Si", "Si", "Si", "Si", "Si", "Si", "Si", "Si", "C", "C", "C", "C", "C", "C", "C", "C", "Si", "Si", "Si", "Si", "Si", "Si", "Si", "Si", "C", "C", "C", "C", "C", "C", "C", "C", "Si", "Si", "Si", "Si", "Si", "Si", "Si", "Si", "C", "C", "C", "C", "C", "C", "C", "C", "Si", "Si", "Si", "Si", "Si", "Si", "Si", "Si", "C", "C", "C", "C", "C", "C", "C", "Si", "Si", "Si", "Si", "Si", "Si", "Si", "Si", "Rh", "Si", "Rh", "Rh", "Hf", "Hf", "Hf", "Rh", "Rh", "Rh", "Rh", "Rh", "Rh", "Hf", "Hf", "Hf", "Rh", "Rh", "Rh", "Hf", "Hf", "Hf", "Rh", "Rh", "Rh", "Rh", "Rh", "Rh", "Hf", "Hf", "Hf", "Rh", "Rh", "Rh", "Rh", "Rh", "Rh", "Hf", "Hf", "Hf", "Rh", "Rh", "Rh"], "cartesian_positions_angstrom": [[-1.342, 1.202, -14.379], [-9.405, 3.749, -14.306], [-5.493, 1.22, -14.062], [-9.406, 1.104, -14.158], [-5.137, 3.977, -13.687], [-1.618, 3.969, -13.797], [-11.52, 4.742, -13.189], [-11.571, 2.006, -12.863], [-3.329, 1.451, -12.746], [-7.507, 4.699, -12.65], [-7.614, 1.936, -12.353], [-3.038, 3.892, -11.438], [-1.277, 0.837, -11.27], [-9.65, 3.428, -11.255], [-5.224, 0.522, -11.175], [-10.091, 0.694, -11.162], [-5.644, 3.2, -11.065], [-0.28, 3.549, -11.032], [-7.622, 4.215, -10.077], [-3.268, 1.744, -9.984], [-11.974, 1.7, -9.811], [-10.95, 4.468, -9.673], [-8.899, 1.848, -9.645], [-1.698, 4.588, -9.627], [-6.531, 1.646, -9.619], [-4.426, 4.446, -9.591], [-7.685, 4.422, -8.007], [-3.106, 1.78, -7.992], [-12.259, 1.761, -7.909], [-10.782, 4.437, -7.836], [-9.218, 1.794, -7.815], [-6.169, 1.758, -7.805], [-1.556, 4.472, -7.8], [-4.61, 4.44, -7.78], [-1.538, 2.65, -7.315], [-9.208, 5.319, -7.28], [-4.619, 2.642, -7.237], [-6.184, 5.305, -7.236], [-10.76, 2.658, -7.213], [-7.688, 2.686, -7.208], [-12.303, 0.013, -7.206], [-3.088, 0.034, -7.2], [-9.22, -0.008, -5.371], [-10.771, 2.663, -5.335], [-6.169, 5.318, -5.347], [-7.691, 2.678, -5.33], [-3.082, 5.344, -5.328], [-4.608, 2.655, -5.348], [0.002, 0.003, -5.332], [-1.542, 2.656, -5.392], [-10.761, 4.441, -4.715], [-0.005, 1.779, -4.715], [-7.696, 4.442, -4.703], [-9.227, 1.772, -4.718], [-4.622, 4.438, -4.715], [-6.154, 1.773, -4.715], [-1.54, 4.437, -4.722], [-3.072, 1.782, -4.71], [-10.768, 4.441, -2.831], [0.0, 1.776, -2.831], [-7.692, 4.441, -2.831], [-9.23, 1.776, -2.831], [-4.615, 4.441, -2.831], [-6.153, 1.776, -2.831], [-1.538, 4.441, -2.831], [-3.077, 1.776, -2.831], [0.0, 3.553, -2.204], [-1.538, 0.888, -2.204], [-9.23, 3.553, -2.204], [-10.768, 0.888, -2.204], [-6.153, 3.553, -2.204], [-7.692, 0.888, -2.204], [-3.077, 3.553, -2.204], [-4.615, 0.888, -2.204], [0.0, 3.553, -0.317], [-1.538, 0.888, -0.317], [-9.23, 3.553, -0.317], [-10.768, 0.888, -0.317], [-6.153, 3.553, -0.317], [-7.692, 0.888, -0.317], [-3.077, 3.553, -0.317], [-4.615, 0.888, -0.317], [-9.23, 0.0, 0.314], [-10.768, 2.664, 0.314], [-6.153, 5.329, 0.314], [-7.692, 2.664, 0.314], [-3.077, 5.329, 0.314], [-4.615, 2.664, 0.314], [0.0, 0.0, 0.314], [-1.538, 2.664, 0.314], [-9.23, 0.0, 2.206], [-10.768, 2.664, 2.206], [-6.153, 5.329, 2.206], [-7.692, 2.664, 2.206], [-3.077, 5.329, 2.206], [-4.615, 2.664, 2.206], [0.0, 0.0, 2.206], [-1.538, 2.664, 2.206], [0.0, 3.553, 2.831], [-1.538, 0.888, 2.831], [-9.23, 3.553, 2.831], [-10.768, 0.888, 2.831], [-6.153, 3.553, 2.831], [-7.692, 0.888, 2.831], [-3.077, 3.553, 2.831], [-4.615, 0.888, 2.831], [-0.013, 3.552, 4.727], [-1.543, 0.889, 4.73], [-9.231, 3.551, 4.714], [-10.775, 0.888, 4.727], [-6.14, 3.553, 4.724], [-7.686, 0.889, 4.726], [-3.076, 3.558, 4.71], [-4.609, 0.89, 4.728], [-10.778, 4.432, 5.334], [-0.012, 1.778, 5.359], [-7.684, 4.432, 5.329], [-9.231, 1.777, 5.336], [-4.596, 4.442, 5.353], [-6.142, 1.779, 5.353], [-1.556, 4.442, 5.357], [-3.076, 1.793, 5.344], [-7.674, 4.417, 7.212], [-10.786, 4.416, 7.219], [-3.077, 1.84, 7.226], [-9.231, 1.769, 7.234], [-6.132, 1.773, 7.257], [-0.021, 1.771, 7.267], [-4.576, 4.449, 7.261], [-1.576, 4.448, 7.268], [-9.23, 5.298, 7.784], [-6.119, 5.302, 7.828], [-0.035, 5.3, 7.842], [-7.676, 2.642, 7.853], [-10.784, 2.641, 7.862], [-3.077, 0.094, 7.892], [-4.606, 2.687, 7.931], [-1.547, 2.686, 7.94], [-9.227, 5.256, 9.644], [-6.098, 5.2, 9.676], [-0.056, 5.196, 9.695], [-7.671, 2.592, 9.795], [-10.786, 2.592, 9.81], [-1.558, 2.523, 9.896], [-4.597, 2.525, 9.886], [-3.076, 1.28, 10.074], [-7.675, 4.418, 10.281], [-10.777, 4.424, 10.293], [-9.225, 1.702, 10.308], [-6.152, 1.581, 10.413], [-0.001, 1.579, 10.426], [-4.884, 4.246, 10.858], [-1.265, 4.237, 10.897], [-3.091, 5.234, 12.02], [-9.192, 0.445, 12.33], [-6.922, -0.015, 12.337], [-11.472, 0.011, 12.364], [-3.098, 2.539, 12.595], [-11.1, 2.665, 12.753], [-7.344, 2.645, 12.771], [-1.074, 3.924, 13.582], [-5.087, 3.924, 13.66], [-1.035, 1.292, 13.834], [-5.112, 1.288, 13.851], [-9.229, 4.059, 13.989], [-9.258, 1.409, 14.375], [-3.061, 5.293, 14.917], [-11.412, 5.297, 15.158], [-7.08, 5.303, 15.144], [-3.055, 2.729, 15.269], [-11.34, 2.735, 15.515], [-7.169, 2.731, 15.522], [-5.027, 1.787, 16.671], [-9.264, 1.798, 16.98], [-1.124, 1.776, 16.723], [-5.047, 4.433, 16.719], [-9.258, 4.48, 16.747], [-1.116, 4.423, 16.725], [-3.089, 0.771, 18.064], [-7.1, 0.819, 17.968], [-11.387, 0.811, 18.046], [-3.08, 3.542, 18.485], [-7.134, 3.571, 18.408], [-11.357, 3.56, 18.483], [-5.135, 2.204, 19.504], [-9.267, 2.229, 19.615], [-1.038, 2.223, 19.626], [-5.188, 4.856, 19.735], [-9.238, 4.858, 19.584], [-1.015, 4.901, 19.676], [-3.113, 0.839, 20.773], [-7.27, 0.847, 20.71], [-11.196, 0.867, 20.834], [-3.178, 3.476, 21.186], [-7.275, 3.47, 21.179], [-11.037, 3.54, 21.345]]}, "structure_relaxed_in_r2scan": {"lattice_angstrom": [[0.0, 5.329, 0.0], [-12.307, 0.0, 0.0], [-3.842, 0.567, 36.629]], "species": ["Rh", "Hf", "Rh", "Rh", "Hf", "Hf", "Rh", "Hf", "Hf", "Rh", "Hf", "Rh", "Rh", "Rh", "Rh", "Rh", "Rh", "Rh", "Si", "Si", "Si", "Si", "Si", "Si", "Si", "Si", "C", "C", "C", "C", "C", "C", "C", "C", "Si", "Si", "Si", "Si", "Si", "Si", "Si", "Si", "C", "C", "C", "C", "C", "C", "C", "C", "Si", "Si", "Si", "Si", "Si", "Si", "Si", "Si", "C", "C", "C", "C", "C", "C", "C", "C", "Si", "Si", "Si", "Si", "Si", "Si", "Si", "Si", "C", "C", "C", "C", "C", "C", "C", "C", "Si", "Si", "Si", "Si", "Si", "Si", "Si", "Si", "C", "C", "C", "C", "C", "C", "C", "C", "Si", "Si", "Si", "Si", "Si", "Si", "Si", "Si", "C", "C", "C", "C", "C", "C", "C", "C", "Si", "Si", "Si", "Si", "Si", "Si", "Si", "Si", "C", "C", "C", "C", "C", "C", "C", "C", "Si", "Si", "Si", "Si", "Si", "Si", "Si", "Si", "C", "C", "C", "C", "C", "C", "C", "Si", "Si", "Si", "Si", "Si", "Si", "Si", "Si", "Rh", "Si", "Rh", "Rh", "Hf", "Hf", "Hf", "Rh", "Rh", "Rh", "Rh", "Rh", "Rh", "Hf", "Hf", "Hf", "Rh", "Rh", "Rh", "Hf", "Hf", "Hf", "Rh", "Rh", "Rh", "Rh", "Rh", "Rh", "Hf", "Hf", "Hf", "Rh", "Rh", "Rh", "Rh", "Rh", "Rh", "Hf", "Hf", "Hf", "Rh", "Rh", "Rh"], "cartesian_positions_angstrom": [[-1.336, 1.209, -14.363], [-9.418, 3.692, -14.39], [-5.456, 1.207, -14.111], [-9.415, 1.071, -14.236], [-5.109, 4.005, -13.667], [-1.622, 4.001, -13.738], [-11.506, 4.72, -13.186], [-11.541, 2.004, -12.893], [-3.335, 1.524, -12.765], [-7.526, 4.639, -12.701], [-7.598, 1.897, -12.464], [-3.055, 3.83, -11.387], [-1.261, 0.824, -11.316], [-9.652, 3.409, -11.257], [-5.206, 0.558, -11.184], [-10.148, 0.668, -11.117], [-5.698, 3.253, -11.063], [-0.298, 3.557, -11.05], [-7.669, 4.206, -10.069], [-3.236, 1.717, -9.994], [-11.988, 1.716, -9.834], [-10.957, 4.421, -9.668], [-8.908, 1.838, -9.664], [-1.717, 4.606, -9.632], [-6.525, 1.669, -9.636], [-4.426, 4.48, -9.596], [-7.692, 4.423, -7.993], [-3.098, 1.777, -7.998], [-12.257, 1.756, -7.921], [-10.785, 4.43, -7.83], [-9.215, 1.79, -7.817], [-6.173, 1.757, -7.807], [-1.553, 4.476, -7.802], [-4.611, 4.444, -7.781], [-1.532, 2.654, -7.324], [-9.212, 5.32, -7.281], [-4.617, 2.645, -7.255], [-6.187, 5.308, -7.243], [-10.761, 2.651, -7.22], [-7.69, 2.681, -7.211], [-12.299, 0.01, -7.21], [-3.087, 0.03, -7.201], [-9.22, -0.005, -5.365], [-10.772, 2.662, -5.335], [-6.169, 5.317, -5.344], [-7.688, 2.678, -5.328], [-3.081, 5.346, -5.326], [-4.607, 2.656, -5.354], [0.003, 0.003, -5.331], [-1.54, 2.655, -5.391], [-10.76, 4.441, -4.719], [-0.005, 1.778, -4.718], [-7.696, 4.442, -4.707], [-9.228, 1.774, -4.722], [-4.622, 4.438, -4.721], [-6.152, 1.772, -4.721], [-1.539, 4.437, -4.727], [-3.073, 1.783, -4.714], [-10.768, 4.441, -2.831], [0.0, 1.776, -2.831], [-7.692, 4.441, -2.831], [-9.23, 1.776, -2.831], [-4.615, 4.441, -2.831], [-6.153, 1.776, -2.831], [-1.538, 4.441, -2.831], [-3.077, 1.776, -2.831], [0.0, 3.553, -2.204], [-1.538, 0.888, -2.204], [-9.23, 3.553, -2.204], [-10.768, 0.888, -2.204], [-6.153, 3.553, -2.204], [-7.692, 0.888, -2.204], [-3.077, 3.553, -2.204], [-4.615, 0.888, -2.204], [0.0, 3.553, -0.317], [-1.538, 0.888, -0.317], [-9.23, 3.553, -0.317], [-10.768, 0.888, -0.317], [-6.153, 3.553, -0.317], [-7.692, 0.888, -0.317], [-3.077, 3.553, -0.317], [-4.615, 0.888, -0.317], [-9.23, 0.0, 0.314], [-10.768, 2.664, 0.314], [-6.153, 5.329, 0.314], [-7.692, 2.664, 0.314], [-3.077, 5.329, 0.314], [-4.615, 2.664, 0.314], [0.0, 0.0, 0.314], [-1.538, 2.664, 0.314], [-9.23, 0.0, 2.206], [-10.768, 2.664, 2.206], [-6.153, 5.329, 2.206], [-7.692, 2.664, 2.206], [-3.077, 5.329, 2.206], [-4.615, 2.664, 2.206], [0.0, 0.0, 2.206], [-1.538, 2.664, 2.206], [0.0, 3.553, 2.831], [-1.538, 0.888, 2.831], [-9.23, 3.553, 2.831], [-10.768, 0.888, 2.831], [-6.153, 3.553, 2.831], [-7.692, 0.888, 2.831], [-3.077, 3.553, 2.831], [-4.615, 0.888, 2.831], [-0.013, 3.552, 4.724], [-1.544, 0.892, 4.726], [-9.231, 3.55, 4.712], [-10.776, 0.888, 4.723], [-6.14, 3.553, 4.721], [-7.685, 0.888, 4.721], [-3.076, 3.563, 4.704], [-4.608, 0.892, 4.725], [-10.778, 4.433, 5.334], [-0.012, 1.778, 5.359], [-7.683, 4.432, 5.33], [-9.23, 1.774, 5.334], [-4.596, 4.445, 5.356], [-6.141, 1.779, 5.354], [-1.556, 4.445, 5.359], [-3.076, 1.802, 5.345], [-7.673, 4.418, 7.208], [-10.789, 4.418, 7.214], [-3.077, 1.844, 7.215], [-9.229, 1.762, 7.224], [-6.134, 1.773, 7.252], [-0.018, 1.773, 7.261], [-4.581, 4.451, 7.256], [-1.57, 4.45, 7.262], [-9.23, 5.293, 7.787], [-6.118, 5.303, 7.84], [-0.036, 5.302, 7.854], [-7.679, 2.641, 7.853], [-10.778, 2.641, 7.859], [-3.076, 0.104, 7.899], [-4.606, 2.69, 7.93], [-1.547, 2.688, 7.936], [-9.228, 5.242, 9.638], [-6.084, 5.192, 9.694], [-0.07, 5.185, 9.714], [-7.678, 2.588, 9.772], [-10.778, 2.588, 9.781], [-1.557, 2.522, 9.881], [-4.597, 2.524, 9.877], [-3.076, 1.278, 10.113], [-7.675, 4.402, 10.297], [-10.777, 4.403, 10.307], [-9.226, 1.698, 10.3], [-6.157, 1.586, 10.431], [0.004, 1.584, 10.441], [-4.862, 4.232, 10.871], [-1.294, 4.219, 10.902], [-3.088, 5.212, 12.046], [-9.2, 0.408, 12.284], [-6.946, -0.084, 12.368], [-11.458, -0.067, 12.39], [-3.11, 2.509, 12.711], [-11.181, 2.616, 12.798], [-7.286, 2.607, 12.805], [-1.095, 3.864, 13.661], [-5.081, 3.873, 13.738], [-1.03, 1.228, 13.934], [-5.132, 1.232, 13.95], [-9.242, 3.998, 13.988], [-9.259, 1.363, 14.342], [-3.064, 5.245, 14.987], [-11.372, 5.245, 15.166], [-7.138, 5.26, 15.158], [-3.057, 2.679, 15.403], [-11.311, 2.696, 15.546], [-7.201, 2.707, 15.543], [-5.083, 1.747, 16.693], [-9.26, 1.684, 16.999], [-1.076, 1.73, 16.746], [-5.078, 4.386, 16.706], [-9.265, 4.376, 16.783], [-1.08, 4.371, 16.747], [-3.094, 0.748, 18.0], [-7.106, 0.749, 17.985], [-11.38, 0.75, 18.056], [-3.094, 3.511, 18.459], [-7.162, 3.512, 18.429], [-11.32, 3.506, 18.512], [-5.134, 2.173, 19.492], [-9.254, 2.188, 19.609], [-1.048, 2.217, 19.588], [-5.19, 4.821, 19.713], [-9.224, 4.818, 19.63], [-1.023, 4.894, 19.668], [-3.128, 0.805, 20.764], [-7.244, 0.801, 20.716], [-11.195, 0.829, 20.824], [-3.226, 3.442, 21.159], [-7.252, 3.433, 21.201], [-11.022, 3.497, 21.343]]}}], "notes_on_the_results": {"notes": ["the search could add or remove atoms at the chemical potentials given, as if from a reservoir, and the interface energy includes what that gained; had the two crystals been their only source, with pure elements left over, the same cells would give 2.36 J/m², or less if those elements reacted in turn"]}, "run_times": ["structure search with the learned potential PET-MAD (196 atoms): 822 s on 16 vCPUs (AMD EPYC).", "r²SCAN relaxation in our DFT code (196 atoms): 661 s on 16 vCPUs (Intel Xeon).", "r²SCAN single point in our DFT code (196 atoms): 1,706 s on 16 vCPUs (Intel Xeon)."]}